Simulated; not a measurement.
{"property": "XPS core-level shifts at a defect", "host": "diamond", "formula": "C", "space_group": "Fd-3m", "defect": "Sn on a site of C", "symbol": "Sn_C(0)", "charge": 0, "series": ["Core-level shifts of the host's atoms around a guest on a site of C in diamond"], "method": "Every value is calculated by DFT, and not measured, in the plane-wave PAW program VASP 6.6.1. The cell has 216 sites, on a lattice from r²SCAN in our DFT code, with one mean-value k-point, a cutoff of 410 eV and the PAW files C and Sn_d. The start is the lowest state of this charge in an earlier search of many sites, shapes and spins, in r²SCAN and HSE06. Its relaxation is in the meta-GGA r²SCAN, as a closed shell. That state's bonds, charges and core levels are used to choose at most three atoms, within 5.5 Å of the defect. On that structure, r²SCAN, the screened hybrid HSE06 and the GGA PBEsol give each one's binding energy as the difference of two total energies (ΔSCF), without and with a whole core hole. Its electron leaves the cell, the valence electrons relax, and the atoms and the other core electrons are held. The hole has no spin, and there is no spin–orbit coupling. Such an energy holds a constant of the PAW file, so only its shift is given, from a reference in the same supercell. Our own code aligns each cell with the perfect one by its far atoms' core levels, and takes out the potential of a charged defect's images, as Kumagai and Oba's point charges (Phys. Rev. B 89, 195205) in the crystal's calculated static permittivity. The warm-ups start from neutral atoms' density, which in a charged cell draws a harmless warning from VASP's mixer (BRMIX).", "definitions": "A positive shift is to a higher binding energy. It's that between two peaks of one sample, with one Fermi level, in the limit of few defects. A defect that moves the Fermi level also moves all the peaks together, which isn't counted. A charged defect's own potential is counted, with no screening by free carriers or by a nearby defect of the other sign. The initial-state part is from the Kohn–Sham core level in the ground state, and the screening part is the rest, which is negative where the electrons screen the hole better than at the reference. The final state is the one that an SCF with a closed shell reached, and there are no satellites, widths or intensities. Few atoms lie beside a dilute defect, so a shift doesn't show that its peak could be seen. A small v is a vacancy.", "lab_check": "This method missed its lab check, whose mark was a mean miss of 25%. On 36 shifts of a host's atom with one or two known bonds changed, r²SCAN's mean miss was 0.63 eV, or 56% of the measured shifts' mean size (59% in HSE06 and 52% in PBEsol). Of the 34 that were measured at 0.3 eV or more, it gave 33 the right sign and 1 almost no shift, but it gave the smaller shift of Si–H in silicon the wrong sign. All are lines of O, C, Si, Ge or As, so no metal's line was checked, and none was measured at a lone defect in a bulk crystal. They are of the same bond at a surface, at an interface or in a film, where its strain, screening and charge differ. Our shift was too large in 13 of the 14 where our defect was charged (mostly O–H), and too small in 15 of the 22 where it was neutral. On 6 shifts between two forms of a guest, mostly in heavily doped or implanted samples, r²SCAN's mean miss was 2.55 eV (89%), with every sign right. Most of that miss is from two shifts in SiO₂ between forms of opposite charge, which it made about 2.5 times too large.", "known_error": "In our tests in r²SCAN, a cell about twice as large moved 35 shifts at 16 charged defects by a mean 0.02 eV (1.5% of their mean size) and at most 0.08, and 12 shifts at 6 neutral ones by a mean 0.04 eV (6%) and at most 0.15, at a deep defect in silicon. A cutoff of 600 eV with harder PAW files for the light elements moved 20 shifts by a mean 0.01 eV (0.7%). Like atoms' core levels in the perfect cells differ by up to 0.04 eV, and mostly by under 0.01, so a shift of under 0.1 eV means little. Searching 61 defects again, with three times the random moves, found a lower state at 7 of their 183 stable charges (4%).", "notes": ["Sn's own line isn't given, as this defect is the reference for Sn's other forms in this crystal.", "With one k-point, atoms that should be alike beside a deep defect in silicon can differ in their places and shifts, and the most shifted of them is the one given. This host has shown the same error."], "lines": [{"line": "C 1s", "atom": "C4", "which": "the C whose bonds the defect changes most, or one of several such, which is on or near a site of its own, 1.9 Å from the nearest part of the defect", "neighbours_in_r²SCAN": "3 C at 1.50 Å and 1 Sn at 1.88 Å", "against": "the line of C in the perfect crystal", "shift_eV": {"r²SCAN": -1.5, "HSE06": -1.54, "PBEsol": -1.4}, "agreement_between_methods": "The three methods agree on the sign. They span 0.14 eV, or 9% of their mean size.", "parts_in_r²SCAN_eV": {"initial_state": -1.37, "screening": -0.13}, "alignment_and_images_included_in_r²SCAN_eV": 0.2, "reference_sites_in_r²SCAN": [{"neighbours": "4 C at 1.54 Å"}]}, {"line": "C 1s", "atom": "C20", "which": "of the C at and around the defect, the one with the largest positive initial-state shift, which is on or near a site of its own, 3.0 Å from the nearest part of the defect", "neighbours_in_r²SCAN": "4 C at 1.54 to 1.57 Å", "against": "the line of C in the perfect crystal", "shift_eV": {"r²SCAN": 0.1, "HSE06": 0.12, "PBEsol": 0.1}, "agreement_between_methods": "The three methods don't settle the sign, as at least one is within 0.1 eV of zero. They span 0.02 eV, or 19% of their mean size.", "parts_in_r²SCAN_eV": {"initial_state": 0.17, "screening": -0.07}, "alignment_and_images_included_in_r²SCAN_eV": 0.2, "reference_sites_in_r²SCAN": [{"neighbours": "4 C at 1.54 Å"}]}], "structure_in_r²SCAN": {"shape": "One Sn lies on a 4-fold site of C, with 4 C at 1.88 Å.", "largest_force_eV_per_Å": 0.02, "triplet_above_the_closed_shell_at_this_structure_and_k_point_eV": 4.76, "nearest_and_most_shifted_atoms": {"columns": "atom, x, y and z (Å from the defect's middle), and initial-state shift (eV; C 1s) from its own site in the perfect crystal, or for one of the defect's own atoms from its reference", "rows": ["Sn1 0.000 0.000 0.000 –", "C2 -1.086 -1.085 1.086 -1.37", "C3 1.085 1.086 1.086 -1.37", "C4 -1.086 1.086 -1.085 -1.37", "C5 1.086 -1.086 -1.086 -1.35", "C6 1.839 -1.839 -0.027 +0.13", "C7 1.839 -0.027 -1.839 +0.13", "C8 0.027 -1.839 -1.839 +0.13", "C9 -1.840 -1.839 0.028 +0.12", "C10 -0.028 -1.839 1.840 +0.12", "C11 -1.840 0.028 -1.839 +0.12", "C12 -0.028 1.840 -1.839 +0.12", "C13 -1.840 -0.026 1.840 +0.12", "C14 1.839 1.840 0.028 +0.13", "C15 1.839 0.028 1.840 +0.13", "C16 -1.840 1.840 -0.026 +0.12", "C17 0.889 -2.686 0.890 +0.17", "C18 -0.890 -0.889 -2.686 +0.17", "C19 0.889 0.890 -2.686 +0.17", "C20 -2.687 -0.889 -0.889 +0.17"]}, "primitive_cell_Å": ["0.0000 1.7799 -1.7799", "-1.7799 -1.7799 0.0000", "0.0000 1.7799 1.7799"], "supercell_matrix": [[-3, 0, 3], [-3, 0, -3], [-3, -6, -3]], "nearest_image_Å": 10.7}, "run_times": ["r²SCAN relaxation in VASP, with core levels and a triplet's single point (216 atoms): 354 s on 16 vCPUs (AMD EPYC).", "r²SCAN relaxation of the perfect cell in VASP, with core levels and Bader charges (216 atoms): 156 s on 16 vCPUs (AMD EPYC).", "r²SCAN single point in VASP, and its Bader charges in critic2 (216 atoms): 141 s on 16 vCPUs (AMD EPYC).", "r²SCAN single points without a core hole and with each, in VASP, from a semilocal warm-up, 2 runs (216 atoms): 201 to 385 s each on 16 vCPUs (AMD EPYC).", "HSE06 single point without a core hole, in VASP, from a semilocal warm-up, 2 runs (216 atoms): 385 to 408 s each on 16 vCPUs (AMD EPYC).", "HSE06 single point with a core hole, in VASP, from a semilocal warm-up, 3 runs (216 atoms): 319 to 530 s each on 16 vCPUs (AMD EPYC).", "PBEsol single points without a core hole and with each, in VASP, from a semilocal warm-up, 2 runs (216 atoms): 156 to 202 s each on 16 vCPUs (AMD EPYC).", "PBEsol single point without a core hole, in VASP, from a semilocal warm-up (216 atoms): 80 s on 16 vCPUs (AMD EPYC)."]}